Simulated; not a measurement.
{"formula": "MnPt7", "space_group": "Fm-3m", "property": "magnetic ground state among collinear orders", "method": {"name": "r²SCAN", "program": "dft", "known_error": "On metals of V to Ni other than oxides and halides in our tests, it told rightly whether a magnet has a net moment or is an antiferromagnet in 82 of 96, made strong magnets' net moments 14% too large on average, and gave moments to 13 of 22 that have no magnetic order. Its competing phases and elements may have used one too. Put on one zero, their energies agreed within 0.13 meV per atom in nine of ten, but about one magnetic run in fifty ended in another state."}, "notes": ["The moments are spins alone, and a site's is that within a sphere whose radius is about 0.4 of its atom's shortest bond.", "A label such as Pt2 counts that element's sites, in the structure's order.", "The values with spin–orbit coupling rest on a further run, with no atom moved and the spins started along c. All the others leave it out.", "r²SCAN can give a metal moments that are too large, or that the real one lacks, and can choose the wrong order."], "caution": "Some of these results are doubtful; see the notes after them.", "structure": {"cell": {"a": 7.859}, "sites": [["Mn", "4a", 0, 0, 0], ["Pt", "4b", 0.5, 0.5, 0.5], ["Pt", "24d", 0, 0.25, 0.25]], "relaxed_in": "r²SCAN", "starting_structure": "a calculated one from the Open Quantum Materials Database"}, "values": {"magnetic_order": "antiferromagnetic", "kind_of_order_is_decided_in_this_method": true, "net_moment_μB_per_formula_unit": 0.0, "site_moments_μB": {"Mn": [4.2, -4.2], "Pt2": [0.05, -0.05, 0.0]}, "with_spin_orbit": {"sizes_of_spin_moments_μB": {"Mn": 4.18}}, "without_it_on_the_same_k_points": {"sizes_of_spin_moments_μB": {"Mn": 4.2}}, "list_of_orders": [{"order": "the ground state's order (spins opposed in 2/3 of the Mn–Mn pairs at 5.56 Å)", "energy_meV_per_magnetic_atom": -31}, {"order": "spins opposed in half of the Mn–Mn pairs at 5.56 Å", "energy_meV_per_magnetic_atom": -13.9}, {"order": "parallel spins", "energy_meV_per_magnetic_atom": 0}]}, "ground_state": {"method": "r²SCAN", "program": "dft", "energy_above_hull_meV_per_atom": 0}, "notes_on_the_results": {"notes": ["By their coarse meshes of k-points, the list's energies can be several meV off.", "Spins are opposed in 2/3 of the Mn–Mn pairs at 5.56 Å and in none at 7.86 Å. The spins form alternating (100) layers, 3.9 Å apart.", "This is the lowest state found from four collinear starts. The list's distances and energies, per Mn, are from rougher runs with fewer k-points, on the structure relaxed from parallel spins. With the two compared states relaxed and with the full k-points, this state lies 46 meV per Mn below parallel spins."]}}